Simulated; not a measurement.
{"formula": "Ba4ScRu3O12", "space_group": "R-3m", "property": "band gap", "method": {"name": "HSE06, without phonons or spin–orbit coupling", "program": "dft", "known_error": "In our one test on a magnet of a 4d or 5d metal HSE06's gap was about 2 eV wider than the measured one, and in 44 magnetic insulators of 3d metals it missed by 0.7 eV on average."}, "notes": ["Whether the gap is direct is judged in the zone of the magnetic cell, which is twice as large as the crystal's primitive cell and folds its bands.", "The remaining notes are on the crystal's structure and ground state.", "r²SCAN can choose the wrong magnetic order, or give one to a crystal that really has none."], "caution": "Some of these results are doubtful; see the notes after them.", "structure": {"cell": {"a": 5.81, "c": 28.569}, "sites": [["Ba", "6c", 0, 0, 0.1279], ["Ba", "6c", 0, 0, 0.2877], ["Sc", "3a", 0, 0, 0], ["Ru", "3b", 0, 0, 0.5], ["Ru", "6c", 0, 0, 0.4116], ["O", "18h", 0.1561, 0.8439, 0.4562], ["O", "18h", 0.162, 0.838, 0.6251]], "relaxed_in": "r²SCAN", "starting_structure": "a guess, made by putting other elements into another crystal's structure, and relaxing or resizing it with learned potentials"}, "values": {"band_gap_eV": 1.53, "gap_type": "direct", "least_direct_gap_eV": 1.53}, "ground_state": {"method": "r²SCAN", "program": "dft", "energy_above_hull_meV_per_atom": 0, "band_gap_eV": 0.33, "magnetic_order": "antiferromagnetic", "kind_of_order_is_decided_in_this_method": false}, "notes_on_the_results": {"notes": ["HSE06 can hold up moments and open a false gap in a compound of a 4d or 5d metal that is really a metal, as many ruthenates and molybdates are.", "The remaining notes are on the crystal's structure and ground state.", "The magnetic order is undecided, since the states that were compared may fill their orbitals differently.", "In its magnetic order, a distortion shifts atoms by up to 0.04 Å, which is averaged out in the structure that is given.", "The ground state leaves out spin–orbit coupling, which is strong on Ru, and can change or remove the moments, and with them the order and any gap."]}, "run_times": {"this_property": ["HSE06 single point with band energies (40 atoms, 12 k-points, bands at 4 k-points, spin-polarised): 2.4 min on 32 vCPUs (AMD EPYC)."]}}